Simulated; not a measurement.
{"material": "amorphous Mo₇₀B₃₀", "nominal_atomic_percent": {"B": 30.0, "Mo": 70.0}, "how_its_cells_were_made": "The learned potential PET-MAD-S 1.6 cooled 6 melts of about 100 atoms (starting temperature 3900 to 4200 K) at 110 K/ps, with its pressure corrected to DFT's, to 45% of their starting temperature, and then to 300 K in a few ps. VASP, in r²SCAN at one k-point, without spin, then relaxed each glass's atoms and volume at 0 K. So fast a quench leaves more disorder than a real glass has, and the composition may really crystallise or unmix.", "cell": "Number 5 of 6. One cell's values scatter about the glass's.", "atoms_in_the_cell": {"B": 30, "Mo": 70}, "structure": {"method": "A learned potential's quench, relaxed in r²SCAN by VASP.", "cubic_cell_side_angstrom": 10.904, "positions_angstrom": {"B": [[1.45, 10.49, 4.05], [10.04, 6.34, 0.29], [7.0, 7.36, 4.7], [7.98, 6.94, 8.45], [1.82, 1.19, 8.43], [5.09, 2.7, 5.25], [5.47, 8.06, 3.93], [3.86, 5.33, 2.47], [5.65, 9.46, 2.81], [5.74, 1.46, 1.76], [5.74, 0.55, 0.06], [9.15, 10.17, 7.89], [5.44, 6.75, 0.21], [7.35, 8.47, 9.4], [9.25, 4.94, 5.42], [1.35, 3.04, 4.48], [3.73, 5.2, 8.63], [7.2, 5.34, 8.76], [8.92, 6.56, 1.75], [0.12, 3.32, 1.59], [10.09, 6.27, 4.63], [2.79, 8.43, 5.84], [2.33, 0.32, 0.66], [7.79, 4.36, 10.15], [8.22, 9.09, 0.06], [0.4, 3.39, 8.94], [3.0, 6.78, 8.93], [5.99, 2.09, 6.63], [10.84, 9.8, 7.86], [3.07, 4.17, 7.28]], "Mo": [[5.56, 9.82, 8.62], [10.26, 10.35, 3.08], [5.55, 4.35, 9.91], [1.29, 5.3, 8.13], [10.82, 5.82, 2.65], [5.96, 4.98, 1.59], [3.51, 8.37, 10.56], [5.34, 4.3, 7.11], [0.76, 4.66, 10.89], [3.53, 0.38, 9.62], [5.48, 5.72, 4.22], [4.34, 7.6, 2.05], [7.64, 3.04, 8.19], [7.56, 8.74, 7.14], [7.73, 0.66, 6.76], [9.49, 2.63, 10.01], [1.66, 9.52, 1.91], [3.33, 4.09, 5.08], [2.8, 3.21, 9.27], [7.23, 9.62, 4.49], [10.44, 1.1, 8.11], [9.01, 4.4, 1.12], [3.43, 5.55, 0.03], [4.48, 3.01, 3.0], [8.1, 5.48, 3.63], [1.32, 2.73, 6.76], [9.76, 6.87, 6.71], [9.6, 5.3, 9.14], [1.05, 7.3, 10.1], [5.09, 10.74, 6.32], [0.9, 5.23, 5.35], [1.17, 10.06, 9.63], [1.81, 10.59, 6.56], [5.56, 1.72, 8.87], [5.75, 0.76, 3.93], [0.04, 1.18, 5.01], [5.95, 9.06, 0.19], [7.48, 3.32, 5.38], [1.86, 6.96, 1.68], [7.2, 2.96, 2.82], [10.12, 3.48, 3.82], [9.63, 8.4, 9.22], [0.82, 8.24, 4.61], [1.02, 1.8, 10.65], [1.02, 7.89, 7.34], [9.92, 9.78, 5.84], [1.4, 1.47, 2.48], [7.8, 10.83, 9.52], [7.06, 2.43, 0.23], [9.13, 7.97, 3.69], [2.96, 1.35, 4.59], [5.47, 6.96, 8.81], [2.86, 6.73, 4.15], [9.53, 1.71, 1.87], [1.95, 4.16, 2.62], [5.21, 8.05, 6.09], [7.4, 10.73, 1.74], [10.07, 8.41, 1.2], [6.97, 7.65, 2.28], [3.59, 9.61, 4.13], [4.07, 2.38, 0.49], [9.86, 10.84, 0.11], [3.28, 8.84, 8.05], [4.24, 10.73, 1.65], [7.69, 6.64, 10.73], [3.4, 6.34, 6.7], [8.48, 1.13, 4.29], [3.68, 1.95, 7.06], [9.85, 3.63, 7.02], [7.34, 5.86, 6.51]]}}, "density": {"method": "The volume that VASP's r²SCAN gave after the learned potential's quench.", "known_error": "Against 31 measured amorphous metals it was 3% high on average, and its root-mean-square error in a change was 9%.", "g_per_cm3": 9.02}, "resistivity": {"method": "Calculated by the Kubo–Greenwood formula, in r²SCAN without spin, by our plane-wave PAW DFT code, at 500 eV on a shifted 3×3×3 mesh. The formula's delta function is broadened to a half-width of 0.1 eV at 1/e of its height. The conductivity is averaged over the axes. The structure is VASP's relaxed one, with no thermal motion, so the temperature enters only by the Fermi function. Spin–orbit coupling, localisation beyond the cell, and a real sample's impurities, voids and surfaces are left out.", "known_error": "It narrowly missed our bar on 93 measured amorphous metals with under 40% of Mn, Fe and Co. It was about 10% low on average, and the root-mean-square error of the logarithm was 26% (32% among films), against 53% for one constant. By a split made afterwards, the 71 that are based on transition metals give 21% against 28%, with 83% of clearly different pairs in the right order, where our bar is 85%. All ten that measure over 300 µΩ cm came out at 0.4 to 0.7 of that. Only one of the 93 held nitrogen, and none was a boride or phosphide of an early transition metal.", "cautions": ["Some of these results are doubtful; see the notes after them."], "at_300_k_microohm_cm": 137.0, "at_other_broadenings_microohm_cm": {"0.05 eV": 141.0, "0.2 eV": 132.0, "0.4 eV": 127.0}, "notes_on_the_results": {"cautions": ["In this cell, the program found no broadening at which the conductivity is level at 300 K.", "Among the checked alloys that were calculated at 100 to 200 µΩ cm, one constant did as well as this method (22%), so a small difference from another such alloy may not be real."]}}, "density_of_states": {"method": "Our sums over the same levels, in r²SCAN without spin, by our plane-wave PAW DFT code, each broadened by exp(−x²/s²) with s = 0.15 eV, and counting both spins.", "known_error": "It wasn't checked against measurements. A measured Sommerfeld coefficient is larger than the bare one, by the electrons' coupling to vibrations and spins.", "at_the_fermi_level_per_ev_and_atom": 0.54}, "run_times": ["r²SCAN ground state and Kubo–Greenwood sums in our DFT code (100 atoms): 148 s on 16 vCPUs (AMD EPYC)."]}